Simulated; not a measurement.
{"formula": "Ba8As4OF2", "space_group": "I4/mmm", "property": "band gap under pressure", "method": {"name": "r²SCAN+rVV10, from cells of slightly less and more volume with the shape and atoms relaxed, at 0 K", "program": "dft", "known_error": "In our tests of r²SCAN on nine mostly stiff crystals without moments, the gap's dE/d ln V was on average 1.0 eV from the measured one and its dE/dP 7 meV per GPa, though a soft crystal's error per GPa can be many times that."}, "caution": "The crystal's structure or ground state is in some doubt; see the notes after the results.", "structure": {"cell": {"a": 5.076, "c": 36}, "sites": [["Ba", "4c", 0, 0.5, 0], ["Ba", "4d", 0, 0.5, 0.25], ["Ba", "4e", 0, 0, 0.0855], ["Ba", "4e", 0, 0, 0.3444], ["As", "4e", 0, 0, 0.1788], ["As", "4e", 0, 0, 0.4347], ["O", "2a", 0, 0, 0], ["F", "4e", 0, 0, 0.2729]], "relaxed_in": "r²SCAN+rVV10", "starting_structure": "a calculated one from the Open Quantum Materials Database"}, "values": {"gap_slope_with_pressure_meV_per_GPa": -28.9, "gap_slope_with_log_volume_eV": 1.29, "least_direct_gap_slope_with_log_volume_eV": 1.29, "hydrostatic_bulk_modulus_GPa": 44.6}, "ground_state": {"method": "r²SCAN+rVV10", "program": "dft", "energy_above_hull_meV_per_atom": 30, "band_gap_eV": 0.71, "magnetic_order": "none"}, "notes_on_the_results": {"notes": ["With 2% less and more volume (steps of 0.02 in ln V), and the shape and atoms relaxed, the pressure changes by +0.93 and −0.85 GPa, which is a bulk modulus of 44.6 GPa. Each 1% of volume changes a by 0.34% and c by 0.32%.", "The r²SCAN+rVV10 gap changes by −26 meV when squeezed and by +25 meV when stretched, so dE/d ln V is 1.29 eV and dE/dP is −28.9 meV per GPa.", "The gap stays direct, so the least direct gap has nearly the same slope.", "The remaining notes are on the crystal's structure and ground state.", "At its size, the gap in r²SCAN+rVV10 is typically 20 to 40% too narrow, by our tests, and can be under half the real one."]}, "run_times": {"this_property": ["r²SCAN+rVV10 relaxation in a fixed cell, 5 runs (15 atoms, 81 k-points): from 9 s (2 steps) to 19 s (4 steps) on 16 vCPUs (Intel Xeon), summing to 70 s.", "r²SCAN+rVV10 single point with band energies, 3 runs (15 atoms, 49 k-points, bands at 24 k-points): 9 to 30 s each on 16 vCPUs (Intel Xeon), summing to 51 s.", "Together these used 32 vCPU-minutes."]}}